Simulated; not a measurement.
{"material": "amorphous C₃₄Si₂₉H₁₉N₁₈ at 2.584 g/cm³", "nominal_atomic_percent": {"C": 34.0, "H": 19.0, "N": 18.0, "Si": 29.0}, "how_its_cells_were_made": "Learned potentials (NEPs) cooled 6 melts of about 114 atoms (starting temperature 4000 K) at 8.7 to 35 K/ps, at the stated density. Of several coolings of each, the amorphous one of lowest energy was annealed by the learned potential PET-MAD. The amorphous ones were 6 from NEP89. VASP, in r²SCAN+rVV10 without spin, then relaxed each glass's atoms at 0 K. Springs hindered gas molecules from forming while it was hot. The density is an input. So fast a quench leaves far more dangling bonds than a real film has, and the composition may really crystallise or unmix.", "cell": "Number 3 of 6. One cell's values scatter about the glass's.", "atoms_in_the_cell": {"C": 39, "H": 22, "N": 20, "Si": 33}, "structure": {"method": "A learned potential's quench, last relaxed in r²SCAN+rVV10 by our DFT code.", "cubic_cell_side_angstrom": 10.294, "positions_angstrom": {"C": [[7.32, 6.07, 7.43], [1.47, 6.34, 2.65], [4.49, 7.41, 8.24], [0.29, 1.31, 0.51], [10.27, 1.55, 7.18], [9.38, 7.92, 1.02], [4.36, 8.36, 2.96], [1.84, 3.72, 7.85], [6.4, 8.8, 0.35], [2.81, 0.63, 4.78], [5.43, 7.08, 4.93], [9.6, 4.0, 5.58], [3.31, 4.14, 0.12], [4.74, 8.67, 8.15], [5.81, 5.35, 10.2], [5.52, 0.98, 3.25], [3.12, 1.25, 9.79], [7.19, 9.7, 9.71], [5.38, 7.78, 3.61], [5.45, 2.63, 1.44], [9.57, 8.76, 9.05], [1.3, 5.42, 3.56], [1.22, 0.76, 7.54], [1.76, 7.33, 1.86], [8.6, 5.85, 3.41], [8.91, 3.6, 8.33], [5.73, 1.26, 1.94], [8.37, 6.75, 8.3], [7.67, 0.67, 7.52], [5.19, 2.08, 4.22], [9.08, 6.32, 9.39], [9.26, 0.98, 10.23], [5.8, 2.54, 9.12], [8.77, 8.13, 7.94], [9.82, 7.5, 9.98], [8.67, 9.86, 2.39], [8.74, 9.79, 10.06], [5.08, 9.93, 7.91], [8.93, 9.16, 1.12]], "H": [[5.69, 10.27, 3.62], [1.77, 0.37, 6.65], [8.62, 9.16, 3.22], [6.71, 7.76, 0.23], [9.49, 0.25, 2.61], [6.54, 9.03, 1.4], [7.69, 5.96, 4.0], [3.62, 10.2, 4.64], [3.86, 6.8, 0.99], [4.68, 8.77, 2.0], [3.75, 0.44, 9.42], [4.49, 7.17, 5.47], [6.02, 0.48, 1.26], [8.75, 6.82, 2.95], [5.55, 6.0, 4.74], [6.34, 7.79, 3.09], [5.33, 8.84, 0.13], [9.6, 7.3, 1.86], [8.47, 1.53, 0.47], [6.62, 5.99, 0.26], [7.77, 0.17, 2.38], [4.94, 10.21, 6.86]], "N": [[1.72, 8.3, 7.28], [9.64, 3.21, 2.71], [6.65, 3.36, 6.36], [8.24, 1.62, 4.8], [4.02, 2.09, 7.02], [1.85, 9.08, 9.88], [8.05, 4.02, 0.78], [9.76, 9.62, 5.68], [0.5, 1.24, 4.13], [2.59, 6.2, 6.37], [10.21, 6.85, 5.64], [3.0, 3.67, 5.1], [1.98, 6.31, 9.26], [2.19, 10.21, 2.15], [2.05, 2.82, 2.49], [1.69, 8.56, 4.46], [4.57, 4.71, 7.46], [6.99, 3.75, 3.47], [0.47, 4.24, 0.28], [4.18, 4.82, 2.76]], "Si": [[6.3, 0.81, 8.8], [0.97, 9.38, 8.38], [4.24, 5.38, 1.0], [3.72, 2.09, 5.32], [1.87, 4.59, 9.53], [2.58, 1.97, 8.11], [6.86, 7.5, 6.12], [9.19, 4.56, 9.88], [10.0, 5.5, 4.59], [5.34, 3.54, 2.99], [2.7, 7.04, 7.91], [9.11, 8.07, 6.06], [9.64, 2.5, 4.27], [4.18, 2.61, 0.09], [5.32, 3.16, 7.47], [2.68, 4.2, 3.46], [1.37, 7.48, 0.07], [6.48, 3.61, 0.19], [1.86, 0.26, 0.48], [7.24, 9.16, 7.82], [8.96, 1.73, 8.46], [2.53, 8.65, 2.94], [6.84, 2.64, 4.81], [3.01, 4.57, 6.61], [8.01, 4.33, 6.87], [5.54, 5.84, 8.36], [0.56, 2.97, 1.49], [1.03, 10.11, 4.99], [8.29, 4.26, 2.48], [0.14, 3.4, 7.15], [8.87, 0.75, 6.15], [2.01, 1.26, 3.24], [1.51, 7.43, 5.77]]}}, "density": {"method": "It's an input.", "g_per_cm3": 2.58}, "pressure": {"method": "The static pressure at that density, in r²SCAN+rVV10 by our DFT code.", "known_error": "It was within 1.5 GPa of VASP's in 19 films. It depends on the quench, and isn't a prediction of a deposited film's stress.", "gpa": 2.5}, "thermal_conductivity": {"method": "Calculated by the harmonic theory of Allen and Feldman, in r²SCAN+rVV10 without spin, by our plane-wave PAW DFT code. That relaxed the cell's atoms again at its volume, to 0.003 eV/Å, and found its force constants by perturbation theory, at 500 eV and the k-point (¼, ¼, ¼). They were interpolated to 4×4×4 wavevectors. The long-ranged forces of the Born charges are left out in this cell, where the filled and empty levels at that k-point, which may be a defect's, lie within 0.5 eV, and the levels there are smeared by 0.05 eV. A mode's diffusivity sums its couplings to the others by the heat flux, and we gave that sum's delta function a Gaussian's standard deviation of 1.9 meV, which is four spacings of the lower half of the modes. The modes have Bose–Einstein statistics, and the structure is frozen at every temperature. Anharmonicity, the long free paths of sound waves, any electrons' heat and a film's interfaces are left out.", "known_error": "It failed its check, and can read far too low. For 17 films of silicon nitride, silicon and carbon at room temperature, it gave a median 0.7 of the measured value, and 0.4 to 1.0 for eight in ten. It told them apart no better than one constant does. Hydrogenated silicon came out at a third of the measured value, and a bulk diamond-like carbon at under a tenth. Three carbon films read 0.8 to 1.5 at room temperature, and 0.4 to 0.9 at 100 K.", "cautions": ["Some of these results are doubtful; see the notes after them."], "at_300_k_w_per_m_k": 1.16, "along_x_y_and_z_at_300_k_w_per_m_k": [1.09, 1.13, 1.25], "by_temperature_w_per_m_k": {"100 K": 0.44, "150 K": 0.711, "200 K": 0.911, "250 K": 1.05, "300 K": 1.16, "400 K": 1.29, "500 K": 1.36, "600 K": 1.41}, "notes_on_the_results": {"cautions": ["In this cell, halving or doubling the Gaussian changes the value at 100 K by 17%."]}}, "run_times": ["r²SCAN+rVV10 relaxation, perturbation theory and Allen–Feldman sums in our DFT code (114 atoms): 530 s on 16 vCPUs (AMD EPYC)."]}